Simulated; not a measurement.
{"formula": "TbCo9Si2", "space_group": "I4_1/amd", "property": "magnetic moments under pressure", "method": {"name": "r²SCAN, from cells of slightly less and more volume with the shape and atoms relaxed, at 0 K", "program": "our DFT code", "known_error": "In our tests of r²SCAN on three strongly magnetic metals, the net moment's fall with pressure was within 12% of the measured one in two of them, but three times too small in YFe₂, and in 29 crystals whose d ln m/d ln V was 1 or more, another meta-GGA found no magnetic order in half, and typically differed by a factor of two in the rest; none of those tests used our PAW files with 4f in the core."}, "notes": ["The remaining notes are on the crystal's structure and ground state.", "Tb is calculated as trivalent, with its 4f electrons held in the core, so their moment and levels are left out. Its PAW file is pslibrary's, regenerated with an added f projector that was set by agreement with VASP.", "r²SCAN puts the magnetic metals Cr, Fe and Co too low in energy beside many of their compounds, so one that has been made can seem unstable, most of all where that element is among its competing phases.", "r²SCAN can give a metal moments that are too large, or that the real one lacks, and can choose the wrong order."], "structure": {"origin_choice": 2, "cell": {"a": 9.528, "c": 6.458}, "sites": [["Tb", "4a", 0, 0.75, 0.125], ["Co", "4b", 0, 0.25, 0.375], ["Co", "32i", 0.1217, 0.0418, 0.1904], ["Si", "8d", 0, 0, 0.5]], "relaxed_in": "r²SCAN", "starting_structure": "a calculated one from the Materials Project"}, "values": {"log_moment_slope_with_log_volume": 1.18, "hydrostatic_bulk_modulus_GPa": 150}, "ground_state": {"method": "r²SCAN", "program": "our DFT code", "energy_above_hull_meV_per_atom": 94, "magnetic_order_without_4f_moments": "ferromagnetic"}, "notes_on_the_results": {"notes": ["With 2% less and more volume (steps of 0.02 in ln V), and the shape and atoms relaxed, in the same magnetic order, the pressure changes by +2.78 and −3.23 GPa, which is a bulk modulus of 150 GPa. Each 1% of volume changes a by 0.20% and c by 0.59%.", "The integral of the spin density's size, which is 1.34 μB per atom, changes by −2.67% when squeezed and by +2.04% when stretched, so d ln m/d ln V is 1.18. The net moment changes by −0.390 and +0.269 μB per formula unit."]}, "run_times": {"this_property": ["Our DFT code, r²SCAN relaxation in a fixed cell, 7 runs (24 atoms, 320 k-points, spin-polarised): from 20 s (1 step) to 2.0 min (3 steps) on 16 vCPUs, summing to 9.1 min."]}}